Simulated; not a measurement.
{"subject": "A step of wet etching: the Si–H bond of SiH(SiH₃)₂–H, attacked in water by HF₂⁻, with 4 further water molecules", "context": "The cluster is a free molecule that stands for one site of silicon, with no lattice to hold it. The etchant is met in buffered and dilute HF. Clusters and etchants are crossed systematically, so this needn't be a workable etch, and one step's rate isn't a film's etch rate.", "cluster_smiles": "[SiH3][SiH:1]([SiH3])[H:2]", "etchant_smiles": "[F-:3].F", "numbered_atoms": "1 is the centre, 2 leaves it, and 3 or an atom like it attacks. Protons on N, O, S and halogens are free to move, so the names are of the starting forms.", "total_charge": -1, "method": {"search": "A learned potential (OrbMol-v2), with a correction for the solvent that we fitted to DFT, searched at random for the complexes, intermediates and saddles, with protons passing directly or by way of the other molecules. It kept only paths on which the named etchant breaks the named bond, though a water may bind the centre too, and which leave the cluster's other bonds whole. So an attack by another of the molecules, on another bond or on a capping group may be faster. Most of that search ran on a quicker network that we taught to copy the potential, which then refined the lowest. All structures are closed shells, so no path by way of radicals, or of the solid's own electrons and holes, was searched.", "structures_and_vibrations": "B3LYP-D4 in PySCF, in a C-PCM continuum of water with SMD's radii (but at least 2 Å for metals), then converged the lowest candidates, followed each saddle downhill to both its ends by relaxations in short steps, and gave the vibrations, by differences of its forces. Its basis is def2-SVP on H to F, and def2-TZVP on heavier atoms without the main groups' f functions, with diffuse functions on N, chalcogens and halogens. Every structure, vibration and energy here is from DFT or beyond. ", "energies": "Final energies are single points by PySCF, in the def2-TZVPD basis with density fitting, in SMD's continuum of water at 25 °C, with SMD18's radii for Br and I and at least 2 Å for each metal. Elements past Kr have def2's scalar-relativistic core potentials, and there is no other relativity, no spin–orbit coupling and no counterpoise correction. The second continuum is C-PCM, with 1.2 times the van der Waals radii (1.32 Å for H, and at least 2.4 Å for metals) and no surface tensions. The values in a vacuum are on the same structures. There most ions with two or more negative charges don't bind their last electrons, which only the basis holds in. CCSD(T) is a composite estimate of its basis limit in a vacuum, with ωB97M-V's solvation energy added: Hartree–Fock in quadruple zeta, MP2's correlation extrapolated from triple and quadruple zeta (both by PySCF), and Psi4's DLPNO-CCSD(T) less its local MP2 in triple zeta, with its normal cut-offs, but for a tight one on pairs and looser ones on triples. The bases are jun-cc-pV(n+d)Z for H, B to F and Al to Cl, cc-pwCVnZ for the d block, and aug-cc-pwCVnZ less its highest diffuse shell for the heavier p block, with core potentials from Cu on. The d block's outer cores and the heavier p block's d shells are correlated, and other cores are frozen. On 14 small reactions of ours, the local approximation was 0.014 eV (0.6% of their mean size) from canonical CCSD(T) on average, and at most 0.04 eV (3%), and bound every complex a little too weakly.", "charges_and_bond_orders": "Charges, Wiberg's bond orders (both in intrinsic atomic orbitals) and frontier levels are ωB97M-V's in SMD. Atoms are numbered by their lines in that point's own structure, and angles are in degrees.", "free_energies": "A free energy adds to each method's energy the zero-point and thermal terms of a rigid rotor and harmonic oscillator, with Grimme's free-rotor entropy for soft modes, at 1 mol/L. Each state is the lowest arrangement that was found for it, with no symmetry number or entropy of conformers, so values are for one bond. Changes of conformer and of hydrogen bonds, the moves of protons away from an intermediate's centre or within the reactants' and products' complexes, and a metal's uptake of water are all taken to be fast.", "barriers_and_rates": "The barrier is the largest rise in free energy along the path, from the separate reactants, their complex, or any intermediate that is reached before that rise's top. B3LYP-D4, with estimated thermal terms, judges which minima off the path are so reached. But where such a minimum seemed deep enough to raise the barrier, and its way in lay within about 30 kJ/mol of that top, ωB97M-V at 25 °C settles it for all methods. Every method's barrier is along the path that is lowest by ωB97M-V, which needn't be its own lowest. Rates are Eyring's, with no tunnelling or recrossing. The continuum is that of pure water at 25 °C at every temperature, which is a rough stand-in for a hot or concentrated bath, and its own entropy is counted in the energy. Bringing molecules together costs a gas's entropy here, so a barrier from the separate reactants probably grows too fast with temperature, by roughly 15 kJ/mol in 100 K, and these rates give no reliable activation energy."}, "known_errors": "These calculations missed their check against measurements, in every method. On 31 measured rates of molecules in water, ωB97M-V's barriers are 13 kJ/mol (17%) off on average, which is over a hundredfold in rate. It orders 49 of 53 clearly different pairs of molecules' rates rightly, but its differences are about as far off as the measured ones are large. Against 19 etch rates of Si, Ge and their compounds, each taken as one site's barrier, it's 27 kJ/mol (30%) off, and orders only 16 of 21 clear pairs rightly, so it doesn't predict selectivities. Its 22 activation energies are 30 kJ/mol (51%) too low on average. No molecule tested an oxidation, fluoride's attack on Si, or any bond of Si or Ge but Si–O, and nothing tested HfO₂, ZrO₂, a low-k film or any III–V compound but AlN. For Si–Si and Si–H bonds, ωB97M-V's barriers are 4 kJ/mol (5%) off on average against five etch rates of silicon, in baths with no oxidant. In our own tests, three new searches in place of the one, with an earlier and less thorough way of following them up, moved 102 barriers by 4 kJ/mol (6%) on average, 13 of them by over 10, and by at most 26. Converging and vibrating the structures again in a triple-zeta basis on every atom moved 21 smaller cases' barriers by 1.2 kJ/mol (1.4%) on average, and by at most 4. The forces leave out the grid's response. Adding it, on a finer grid, moved 34 structures' free energies by 0.3 kJ/mol on average (0.4% of a typical barrier), and by at most 3.", "separate_reactants": {"about": "The zero of every level is the cluster alone at 1 mol/L, and the etchant together with its waters at 1 mol/L, each in the continuum. The etchant's waters are arranged as in a further search, for forms with fewer hydrogen bonds, whose softer vibrations lower the free energy. ", "cluster": {"centre": "Si2", "centre's_charge": 0.2, "centre's_neighbours": [{"atoms": "Si2–H7", "group": "H, which leaves", "length_ang": 1.489, "bond_order": 0.96, "charge": -0.11}, {"atoms": "Si2–Si1", "group": "SiH₃", "length_ang": 2.347, "bond_order": 1.01, "charge": 0.4, "angle_from_the_leaving_atom": 110}, {"atoms": "Si2–Si3", "group": "SiH₃", "length_ang": 2.348, "bond_order": 1.01, "charge": 0.4, "angle_from_the_leaving_atom": 110}, {"atoms": "Si2–H8", "group": "H", "length_ang": 1.489, "bond_order": 0.96, "charge": -0.11, "angle_from_the_leaving_atom": 108}], "highest_filled_eV": -9.796, "lowest_empty_eV": 1.121}, "etchant_with_its_waters": {"molecules": "HF₂⁻ + 4 H₂O", "highest_filled_eV": -11.241, "imaginary_modes_counted_as_real_per_cm": ["29i", "7i"]}}, "mechanism": "associative: the centre takes a new group, and the bond breaks afterwards", "lowest_path_found": [{"point": "the reactants' complex", "molecules": "Si₃H₈ + HF₂⁻ + 4 H₂O", "free_energy_at_25_C_kJ_per_mol": {"ωB97M-V": 37.5, "PBE0-D3(BJ)": 36.7, "r²SCAN-D4": 34.0, "LC-ωPBE-D3(BJ)": 38.8, "CCSD(T)": 43.2, "ωB97M-V in C-PCM": 40.1}, "energy_without_thermal_terms_by_ωB97M-V_kJ_per_mol": -27.8, "centre": "Si2", "centre's_charge": 0.19, "centre's_neighbours": [{"atoms": "Si2–H4", "group": "H, which leaves", "length_ang": 1.49, "bond_order": 0.96, "charge": -0.11}, {"atoms": "Si2–Si1", "group": "SiH₃", "length_ang": 2.347, "bond_order": 1.01, "charge": 0.39, "angle_from_the_leaving_atom": 109}, {"atoms": "Si2–Si3", "group": "SiH₃", "length_ang": 2.347, "bond_order": 1.0, "charge": 0.4, "angle_from_the_leaving_atom": 109}, {"atoms": "Si2–H14", "group": "H", "length_ang": 1.483, "bond_order": 0.96, "charge": -0.11, "angle_from_the_leaving_atom": 108}]}, {"point": "saddle 1", "what": "Between the two ends of its descents, Si2–F5 forms.", "unstable_mode_per_cm": "97i", "that_mode_mostly_changes": ["Si2–F5"], "free_energy_at_25_C_kJ_per_mol": {"ωB97M-V": 81.3, "CCSD(T)": 97.4}, "energy_without_thermal_terms_by_ωB97M-V_kJ_per_mol": 12.2, "centre": "Si2", "centre's_charge": 0.38, "centre's_neighbours": [{"atoms": "Si2–H4", "group": "H, which leaves", "length_ang": 1.486, "bond_order": 0.94, "charge": -0.14}, {"atoms": "Si2–Si1", "group": "SiH₃", "length_ang": 2.4, "bond_order": 0.91, "charge": 0.26, "angle_from_the_leaving_atom": 99}, {"atoms": "Si2–Si3", "group": "SiH₃", "length_ang": 2.341, "bond_order": 0.98, "charge": 0.37, "angle_from_the_leaving_atom": 118}, {"atoms": "Si2–F5", "group": "F", "length_ang": 2.18, "bond_order": 0.16, "charge": -0.72, "hydrogen_bonds_accepted": 1, "angle_from_the_leaving_atom": 81}, {"atoms": "Si2–H14", "group": "H", "length_ang": 1.487, "bond_order": 0.92, "charge": -0.15, "angle_from_the_leaving_atom": 115}], "other_imaginary_modes_counted_as_real_per_cm": ["30i"]}, {"point": "intermediate 1", "what": "an adduct", "molecules": "Si₃H₈F⁻ + HF + 4 H₂O", "free_energy_at_25_C_kJ_per_mol": {"ωB97M-V": 73.1, "PBE0-D3(BJ)": 73.7, "r²SCAN-D4": 71.3, "LC-ωPBE-D3(BJ)": 79.0, "CCSD(T)": 87.1, "ωB97M-V in C-PCM": 65.8}, "energy_without_thermal_terms_by_ωB97M-V_kJ_per_mol": 5.5, "centre": "Si2", "centre's_charge": 0.39, "centre's_neighbours": [{"atoms": "Si2–H4", "group": "H, which leaves", "length_ang": 1.566, "bond_order": 0.78, "charge": -0.27}, {"atoms": "Si2–Si1", "group": "SiH₃", "length_ang": 2.343, "bond_order": 0.98, "charge": 0.35, "angle_from_the_leaving_atom": 90}, {"atoms": "Si2–Si3", "group": "SiH₃", "length_ang": 2.344, "bond_order": 0.98, "charge": 0.35, "angle_from_the_leaving_atom": 90}, {"atoms": "Si2–F6", "group": "F", "length_ang": 1.958, "bond_order": 0.24, "charge": -0.69, "hydrogen_bonds_accepted": 1, "angle_from_the_leaving_atom": 179}, {"atoms": "Si2–H14", "group": "H", "length_ang": 1.491, "bond_order": 0.92, "charge": -0.15, "angle_from_the_leaving_atom": 94}], "imaginary_modes_counted_as_real_per_cm": ["4i"]}, {"point": "saddle 2", "what": "Between the two ends of its descents, Si2–H4 breaks and H18 moves from F6 to H4.", "unstable_mode_per_cm": "448i", "that_mode_mostly_changes": ["F6–H18", "H4–H18", "Si2–H4"], "free_energy_at_25_C_kJ_per_mol": {"ωB97M-V": 87.2, "PBE0-D3(BJ)": 83.7, "r²SCAN-D4": 73.2, "LC-ωPBE-D3(BJ)": 92.5, "CCSD(T)": 103.7, "ωB97M-V in C-PCM": 83.5}, "energy_without_thermal_terms_by_ωB97M-V_kJ_per_mol": 19.5, "centre": "Si2", "centre's_charge": 0.59, "centre's_neighbours": [{"atoms": "Si2–H4", "group": "H₂, which leaves", "length_ang": 1.892, "bond_order": 0.3, "charge": -0.27}, {"atoms": "Si2–Si1", "group": "SiH₃", "length_ang": 2.34, "bond_order": 0.97, "charge": 0.36, "angle_from_the_leaving_atom": 80}, {"atoms": "Si2–Si3", "group": "SiH₃", "length_ang": 2.34, "bond_order": 0.97, "charge": 0.38, "angle_from_the_leaving_atom": 78}, {"atoms": "Si2–F5", "group": "F", "length_ang": 1.732, "bond_order": 0.44, "charge": -0.63, "hydrogen_bonds_accepted": 1, "angle_from_the_leaving_atom": 179}, {"atoms": "Si2–H14", "group": "H", "length_ang": 1.478, "bond_order": 0.92, "charge": -0.15, "angle_from_the_leaving_atom": 85}], "other_changing_bonds": [{"atoms": "H4–H18", "length_ang": 0.997, "bond_order": 0.43}, {"atoms": "F6–H18", "length_ang": 1.173, "bond_order": 0.38}]}, {"point": "the products' complex", "molecules": "Si₃H₇F₂⁻ + H₂ + 4 H₂O", "free_energy_at_25_C_kJ_per_mol": {"ωB97M-V": -31.6, "PBE0-D3(BJ)": -12.7, "r²SCAN-D4": -25.7, "LC-ωPBE-D3(BJ)": -20.7, "CCSD(T)": -20.6, "ωB97M-V in C-PCM": -36.0}, "energy_without_thermal_terms_by_ωB97M-V_kJ_per_mol": -80.6, "centre": "Si2", "centre's_charge": 0.78, "centre's_neighbours": [{"atoms": "Si2–H4", "group": "H₂, which leaves", "length_ang": 3.742, "bond_order": 0, "charge": 0.0}, {"atoms": "Si2–Si1", "group": "SiH₃", "length_ang": 2.348, "bond_order": 0.96, "charge": 0.34}, {"atoms": "Si2–Si3", "group": "SiH₃", "length_ang": 2.349, "bond_order": 0.96, "charge": 0.34}, {"atoms": "Si2–F5", "group": "F", "length_ang": 1.971, "bond_order": 0.29, "charge": -0.63, "hydrogen_bonds_accepted": 2}, {"atoms": "Si2–F6", "group": "F", "length_ang": 1.738, "bond_order": 0.45, "charge": -0.67, "hydrogen_bonds_accepted": 0}, {"atoms": "Si2–H14", "group": "H", "length_ang": 1.485, "bond_order": 0.91, "charge": -0.17}]}], "barrier": {"at_25_C_kJ_per_mol": {"ωB97M-V": 87.2, "PBE0-D3(BJ)": 83.7, "LC-ωPBE-D3(BJ)": 92.5, "CCSD(T)": 103.7, "ωB97M-V in C-PCM": 83.5}, "range_over_the_methods_kJ_per_mol": 27.6, "that_range_as_percent_of_ωB97M-V's_barrier": 32, "by_ωB97M-V_it_runs": "from the separate reactants to saddle 2", "its_parts_by_ωB97M-V_kJ_per_mol": {"energy_in_a_vacuum": -24.3, "the_continuum": 43.7, "zero_point_energy": 6.7, "thermal_enthalpy": -4.6, "minus_T_times_entropy": 65.7}, "the_same_rise_by_the_structures'_B3LYP-D4_kJ_per_mol": 100.7}, "rates": [{"celsius": 25, "barrier_by_ωB97M-V_kJ_per_mol": 87.2, "log10_of_the_rate_per_second_with_1_mol_per_L_of_etchant": {"ωB97M-V": -2.5, "PBE0-D3(BJ)": -1.9, "r²SCAN-D4": -0.5, "LC-ωPBE-D3(BJ)": -3.4, "CCSD(T)": -5.4, "ωB97M-V in C-PCM": -1.8}, "log10_of_the_dilute_rate_constant_from_the_separate_reactants_by_ωB97M-V_L_per_mol_s": -2.5}, {"celsius": 80, "barrier_by_ωB97M-V_kJ_per_mol": 98.9, "log10_of_the_rate_per_second_with_1_mol_per_L_of_etchant": {"ωB97M-V": -1.8, "PBE0-D3(BJ)": -1.2, "r²SCAN-D4": -0.1, "LC-ωPBE-D3(BJ)": -2.5, "CCSD(T)": -4.2, "ωB97M-V in C-PCM": -1.2}}], "net_reaction": {"about": "That bond's reaction with the neutral reagent, between separate molecules in the continuum with no explicit water, each at 1 mol/L but for water, which is pure. Against eight measured equilibria, ωB97M-V's net reactions are 28 kJ/mol (109%) too favourable for the four in which HF replaces a borate's OH, and 6 (47%) off on average for the rest. Against the NBS tables (Wagman et al., J. Phys. Chem. Ref. Data 11, Suppl. 2, 1982), ωB97M-V in SMD hydrates a lone HF 14 kJ/mol (43%) too weakly, and a water 4 kJ/mol (16%) too strongly, which by itself makes the side with HF too high.", "smiles": "F + [SiH3][SiH2][SiH3] >> F[SiH]([SiH3])[SiH3] + [H][H]", "free_energy_at_25_C_kJ_per_mol": {"ωB97M-V": -73.3, "PBE0-D3(BJ)": -63.7, "r²SCAN-D4": -78.0, "LC-ωPBE-D3(BJ)": -67.9, "CCSD(T)": -70.8, "ωB97M-V in C-PCM": -77.9}, "energy_without_thermal_terms_by_ωB97M-V_kJ_per_mol": -69.1}, "starts_in_the_search": 10002, "series": ["Si–H, with H or SiH₃ on the centre, in which what changes is the number of SiH₃ groups on the centre", "MH–H with two M′H₃ groups, in which what changes is the elements M and M′", "SiH(SiH₃)₂–H with each etchant"], "structures_ang": {"the separate cluster": ["Si 0.111 -1.782 0.814", "Si -0.860 0.305 0.353", "Si 0.521 1.559 -1.073", "H 0.327 -2.533 -0.451", "H 1.427 -1.596 1.481", "H -0.759 -2.597 1.703", "H -2.189 0.105 -0.289", "H -1.071 1.049 1.626", "H -0.070 2.893 -1.359", "H 0.709 0.839 -2.360", "H 1.854 1.757 -0.445"], "the reactants' complex": ["Si -1.843 2.199 -0.157", "Si 0.467 1.808 -0.297", "Si 1.105 1.578 -2.544", "H 1.193 2.965 0.296", "F 1.272 -2.294 1.605", "F 1.818 -0.635 3.113", "O -1.203 -1.660 -1.482", "O 1.492 -1.972 -1.024", "O -1.374 -1.718 1.319", "O -0.833 0.334 3.171", "H -2.202 3.352 -1.026", "H -2.271 2.511 1.231", "H -2.599 1.010 -0.631", "H 0.838 0.591 0.465", "H 2.538 1.201 -2.670", "H 0.894 2.864 -3.261", "H 0.283 0.535 -3.211", "H 1.590 -1.399 2.417", "H -0.220 -1.748 -1.419", "H -1.353 -0.843 -1.981", "H 1.475 -2.107 -0.043", "H 1.854 -2.794 -1.387", "H -0.441 -2.007 1.439", "H -1.451 -1.595 0.347", "H 0.116 0.115 3.249", "H -1.146 -0.292 2.481"], "saddle 1": ["Si -3.124 0.860 0.241", "Si -1.596 -0.243 -1.245", "Si -0.844 -1.987 0.124", "H -2.550 -0.575 -2.335", "F -0.217 -1.278 -2.578", "F 2.588 -0.620 2.032", "O 0.340 0.831 2.663", "O 0.868 2.360 0.438", "O 2.822 0.538 -0.026", "O 2.268 -0.961 -2.149", "H -2.486 1.327 1.513", "H -3.796 2.073 -0.327", "H -4.245 -0.033 0.680", "H -0.681 0.895 -1.522", "H -1.341 -1.868 1.528", "H 0.638 -2.057 0.200", "H -1.335 -3.296 -0.390", "H 2.708 -0.133 1.088", "H 1.081 0.201 2.531", "H -0.466 0.293 2.623", "H 0.181 2.234 -0.236", "H 0.547 1.859 1.229", "H 2.129 1.249 0.033", "H 2.589 -0.023 -0.825", "H 2.640 -0.569 -2.953", "H 1.282 -1.076 -2.336"], "intermediate 1": ["Si -0.500 2.543 2.074", "Si -0.294 2.692 -0.256", "Si -1.118 0.946 -1.585", "H -1.689 3.400 -0.327", "F 2.267 -1.894 -3.161", "F 1.464 1.833 -0.183", "O -1.048 -3.085 -0.643", "O 1.619 -2.562 -0.926", "O 1.580 -0.518 0.869", "O -0.950 -1.395 1.506", "H -0.752 3.890 2.669", "H 0.641 1.952 2.829", "H -1.701 1.717 2.403", "H 0.437 3.833 -0.878", "H -1.531 1.474 -2.921", "H -0.210 -0.204 -1.848", "H -2.357 0.390 -0.966", "H 1.688 -1.807 -0.287", "H -1.245 -3.976 -0.317", "H -1.129 -2.495 0.149", "H 1.983 -2.161 -2.223", "H 0.664 -2.827 -0.889", "H 1.574 0.402 0.477", "H 2.222 -0.497 1.595", "H -1.558 -0.641 1.507", "H -0.056 -1.011 1.334"], "saddle 2": ["Si 1.303 1.896 -0.123", "Si 1.289 -0.422 0.193", "Si 3.209 -1.349 1.158", "H 1.156 0.154 1.990", "F 1.440 -0.957 -1.447", "F -0.845 0.513 2.751", "O -2.583 -1.963 -0.714", "O -2.128 1.644 -1.589", "O -2.710 0.407 0.777", "O -1.100 -0.676 -2.670", "H 2.473 2.471 0.595", "H 0.080 2.538 0.428", "H 1.414 2.295 -1.555", "H 0.008 -1.108 0.462", "H 4.032 -0.273 1.773", "H 2.845 -2.313 2.233", "H 4.072 -2.074 0.181", "H 0.231 0.311 2.328", "H -2.020 -2.635 -0.300", "H -2.030 -1.588 -1.445", "H -2.304 1.305 -0.673", "H -1.614 2.456 -1.471", "H -2.657 -0.487 0.368", "H -2.018 0.423 1.478", "H -1.367 0.219 -2.348", "H -0.174 -0.783 -2.380"], "the products' complex": ["Si 2.827 0.904 1.201", "Si 0.694 1.784 0.767", "Si -0.357 1.324 -1.283", "H 2.963 1.484 -2.193", "F 0.093 -0.029 1.254", "F 1.206 3.398 0.374", "O -1.428 -2.575 -1.761", "O -3.627 -1.672 -0.260", "O -2.454 -0.384 1.951", "O 0.569 -2.382 0.109", "H 2.919 0.390 2.598", "H 3.934 1.887 1.023", "H 3.115 -0.248 0.302", "H -0.145 2.226 1.910", "H -0.264 2.444 -2.263", "H 0.245 0.125 -1.929", "H -1.805 1.029 -1.091", "H 2.938 2.222 -2.008", "H -3.220 -1.216 0.510", "H -0.691 -2.516 -1.103", "H -1.196 -1.928 -2.444", "H -2.864 -1.970 -0.804", "H -2.834 0.501 2.061", "H -1.510 -0.224 1.712", "H 0.471 -3.053 0.801", "H 0.421 -1.519 0.565"]}, "run_times": ["search by a learned potential (OrbMol-v2) plus a model of solvation (26 atoms): 494 s on 32 vCPUs (AMD EPYC).", "convergence of saddles, with the descents to their ends, by B3LYP-D4 in C-PCM water, in PySCF, 2 runs (26 atoms): 532 to 734 s each on 8 vCPUs (AMD EPYC, Intel Xeon).", "relaxation of the lowest candidates by B3LYP-D4 in C-PCM water, in PySCF, 3 runs (26 atoms): 401 to 458 s each on 8 vCPUs (AMD EPYC).", "vibrations by B3LYP-D4 in C-PCM water, in PySCF, 5 runs (26 atoms): 512 to 753 s each on 16 vCPUs (AMD EPYC).", "search by a learned potential (OrbMol-v2) plus a model of solvation, 3 runs (11 to 15 atoms): 21 to 422 s each on 16 vCPUs (AMD EPYC).", "relaxation of the lowest candidates by B3LYP-D4 in C-PCM water, in PySCF, 5 runs (2 to 15 atoms): 12 to 178 s each on 4 vCPUs (AMD EPYC, Intel Xeon).", "vibrations by B3LYP-D4 in C-PCM water, in PySCF, 5 runs (2 to 15 atoms): 4 to 337 s each on 4 vCPUs (AMD EPYC).", "search by a learned potential (OrbMol-v2) plus a model of solvation, 2 runs (2 atoms): 11 to 13 s each on 4 vCPUs (AMD EPYC).", "def2-TZVPD single points in PySCF, in four functionals in SMD water, and in ωB97M-V also in C-PCM and a vacuum, 10 runs (2 to 26 atoms): 5 to 927 s each on 4 vCPUs (AMD EPYC, Intel Xeon)."]}